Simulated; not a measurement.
{"formula": "CdGeP2", "space_group": "I-42d", "property": "the electronic and static permittivities, Born charges and optical vibrations at Γ", "method": {"name": "the dielectric response, starting from the crystal as relaxed in B3LYP", "program": "our DFT code", "run_in": "B3LYP", "by_quantity": ["birefringence: B3LYP, of the electrons alone, at long wavelengths; in size", "refractive index: B3LYP, of the electrons alone, at long wavelengths"], "in_general": "Perturbation theory gives the electronic permittivity and, except in most magnets, the Born charges. Where it can't take the ground state's functional, another stands in. Harmonic vibrations give the ions' part. Against measurements, r²SCAN's electronic permittivity was typically 5% off (HSE06's 2%), at worst 31% high or 66% low, and the top frequency 3%. Across 120 crystals, r²SCAN's static permittivity was typically 4% off below 20, and 21% above. Our DFT code gives the electrons' response and force constants. A repeat uses VASP. Our own scripts take slopes where runs give only forces or Berry phases, impose symmetry and sum rules, find the modes, and apply Gonze and Lee's formulas.", "caveats": ["Our DFT code calculated the response to a field and the vibrations at Γ by perturbation theory in B3LYP, for the relaxed crystal. The force constants come from a coarser k-mesh than usual, and are corrected by the change that r²SCAN shows between the two. The field's k-mesh was a little too coarse. So the response is corrected by two thirds of the change that r²SCAN shows from that mesh to a converged one, since HSE06's electronic permittivity changed by about that share in our tests."]}, "structure": {"cell": {"a": 5.845, "c": 11.011}, "sites": [["Cd", "4a", 0, 0, 0], ["Ge", "4b", 0, 0, 0.5], ["P", "8d", 0.2841, 0.25, 0.125]], "relaxed_in": "B3LYP", "starting_structure": "a measured one from the Crystallography Open Database"}, "values": {"electronic_permittivity": 10.36, "static_permittivity": 13.0, "refractive_index": 3.218, "birefringence": 0.03, "lowest_optical_vibration_at_Γ_in_cm⁻¹": 69, "highest_vibration_at_Γ_without_the_longitudinal_shift_in_cm⁻¹": 368, "highest_vibration_at_Γ_with_the_longitudinal_shift_in_cm⁻¹": 377}, "notes_on_the_results": {"notes": ["Our DFT code calculated the response to a field and the vibrations at Γ by perturbation theory in B3LYP, for the relaxed crystal. The force constants come from a coarser k-mesh than usual, and are corrected by the change that r²SCAN shows between the two. The field's k-mesh was a little too coarse. So the response is corrected by two thirds of the change that r²SCAN shows from that mesh to a converged one, since HSE06's electronic permittivity changed by about that share in our tests. Uncorrected, its mean is 10.18.", "Electronic permittivity ε∞, with the ions held: 10.29 in the plane of a and b and 10.49 along c, with a mean of 10.36. Well below the gap and above the vibrations, the mean gives a refractive index of 3.218, and the birefringence is 0.030, with the higher index for a field along c.", "Born charges in e, as means over directions: Cd +2.17 (principal values +1.84, +2.33 and +2.33), Ge +2.25, P −2.21.", "Static permittivity, with the ions free and the cell held: 13.1 in the plane of a and b and 12.8 along c, with a mean of 13.0. Of the 2.65 that the ions add to the mean, 0.69 comes from the vibration at 333 cm⁻¹ (kinetic energy 71% P and 28% Ge), 0.59 from that at 283 cm⁻¹ (82% P) and 0.38 from that at 354 cm⁻¹ (77% P and 22% Ge). The lowest vibration that adds 0.1 or more is at 120 cm⁻¹ (49% Ge, 36% Cd and 15% P), and adds 0.28. The polar vibrations' mean frequency, weighted by what each adds and taken over inverse squares, is 233 cm⁻¹. That leaves out those under 120 cm⁻¹, which together add only 0.07.", "Optical vibrations at Γ, without the longitudinal shift, in cm⁻¹: 69* (×2), 86, 90*, 120* (×2), 176* (×2), 219, 274* (×2), 283*, 289, 301, 332, 333* (×2), 352, 354* (×2), 368*. Those marked * are infrared-active. The lowest one's kinetic energy is 82% Cd and 12% P, and the highest one's 82% P and 18% Ge. With the field that a long polar wave brings, the highest frequency in any direction is 377 cm⁻¹."]}, "run_times": {"this_calculation": ["Our DFT code, B3LYP DFPT Γ-point phonons with their ground state (8 atoms, 32 k-points): 4.6 min on 16 vCPUs (AMD EPYC).", "Our DFT code, r²SCAN DFPT Γ-point phonons with their ground state (8 atoms, 32 k-points): 96 s on 4 vCPUs (AMD EPYC).", "Our DFT code, r²SCAN DFPT Γ-point phonons with their ground state (8 atoms, 147 k-points): 2.1 min on 16 vCPUs (Intel Xeon).", "Our DFT code, B3LYP single point (8 atoms, 75 k-points): 28 s on 16 vCPUs (AMD EPYC).", "Our DFT code, B3LYP DFPT permittivity and Born charges with their ground state, 2 runs (8 atoms): 5.4 min (75 k-points) and 7.4 min (6×6×6 k-mesh) on 32 vCPUs.", "Our DFT code, r²SCAN DFPT permittivity and Born charges with their ground state (8 atoms, 75 k-points): 1.9 min on 4 vCPUs (AMD EPYC).", "Our DFT code, r²SCAN DFPT permittivity and Born charges with their ground state, 3 runs (8 atoms): from 2.3 min (147 k-points, 256-point k-mesh for the field's response in a reduced basis) to 9.0 min (432 k-points, 1,344-point non-uniform k-mesh for the field's response in a reduced basis) on 16 vCPUs, summing to 14 min.", "Together these used 13 vCPU-hours."]}}